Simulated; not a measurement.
{"material": "amorphous Hf₆₆Si₃₄ oxide", "nominal_atomic_percent": {"Hf": 22.0, "O": 66.67, "Si": 11.33}, "how_its_cells_were_made": "The learned potential PET-MAD-S 1.6 cooled 6 melts of about 100 atoms (starting temperature 4000 to 4400 K) at 88 to 97 K/ps, with its pressure corrected to DFT's, to 45% of their starting temperature, and then to 300 K in a few ps. VASP, in r²SCAN+rVV10 without spin, then relaxed each glass's atoms and volume at 0 K. Springs kept the hot anions from pairing. So fast a quench leaves more disorder than a real glass has, and the composition may really crystallise or unmix.", "cell": "Number 6 of 6. One cell's values scatter about the glass's.", "atoms_in_the_cell": {"Hf": 22, "O": 66, "Si": 11}, "structure": {"method": "A learned potential's quench, last relaxed in r²SCAN+rVV10 by our DFT code.", "cubic_cell_side_angstrom": 10.904, "positions_angstrom": {"Hf": [[9.67, 4.02, 3.64], [5.1, 10.0, 4.64], [8.36, 1.28, 1.63], [4.52, 2.19, 5.54], [8.41, 1.5, 8.69], [0.85, 1.43, 1.54], [10.26, 4.73, 7.33], [9.95, 10.07, 10.39], [6.58, 10.13, 9.93], [1.24, 1.38, 9.14], [1.94, 4.23, 10.53], [2.82, 7.1, 1.51], [6.08, 5.7, 10.84], [4.83, 2.53, 9.33], [2.77, 4.11, 3.14], [1.83, 10.49, 4.58], [4.08, 6.88, 4.92], [10.82, 6.97, 9.65], [6.42, 4.42, 3.52], [7.79, 1.02, 5.0], [8.94, 6.68, 1.56], [9.57, 4.06, 10.39]], "O": [[7.0, 10.1, 5.83], [8.63, 2.27, 10.76], [8.16, 5.1, 2.73], [2.28, 10.81, 8.32], [6.69, 5.96, 4.77], [2.17, 6.15, 3.45], [4.8, 5.84, 6.52], [2.49, 6.67, 6.01], [0.39, 2.8, 10.61], [0.81, 3.4, 6.93], [7.99, 2.78, 3.87], [6.68, 6.93, 9.38], [3.63, 0.4, 5.3], [3.02, 5.37, 9.15], [2.01, 3.05, 1.59], [4.65, 2.09, 7.42], [5.68, 4.22, 9.61], [1.95, 0.5, 2.87], [4.31, 7.02, 10.72], [0.38, 4.89, 9.28], [9.58, 8.11, 10.78], [0.48, 8.97, 9.11], [6.49, 1.67, 1.86], [9.17, 3.46, 8.51], [5.34, 8.34, 5.85], [0.79, 3.58, 4.11], [10.05, 2.43, 2.22], [10.45, 5.74, 0.44], [4.49, 7.63, 2.41], [10.46, 5.86, 2.94], [9.57, 4.55, 5.52], [4.43, 2.78, 3.07], [1.09, 7.96, 2.23], [7.7, 7.81, 7.12], [5.52, 9.35, 0.51], [9.14, 6.15, 8.69], [1.06, 0.27, 10.77], [2.73, 2.74, 9.42], [8.02, 5.23, 0.15], [10.88, 9.89, 4.12], [4.39, 2.1, 0.37], [7.28, 5.23, 7.33], [5.88, 9.44, 8.2], [8.39, 10.23, 9.01], [2.94, 5.17, 1.22], [2.87, 3.28, 5.19], [6.85, 7.24, 1.42], [5.77, 4.19, 1.5], [1.07, 1.24, 5.52], [10.27, 10.65, 1.59], [5.9, 1.06, 4.56], [1.82, 7.13, 10.56], [8.62, 0.04, 3.43], [2.98, 8.17, 8.55], [6.12, 9.44, 3.06], [8.28, 1.6, 6.76], [8.09, 10.57, 0.48], [3.31, 8.94, 4.38], [0.27, 7.39, 4.87], [6.03, 3.67, 5.5], [1.38, 9.01, 6.63], [10.28, 0.8, 8.87], [0.3, 6.68, 7.43], [9.2, 8.37, 2.64], [4.45, 5.22, 3.74], [6.42, 1.17, 9.41]], "Si": [[6.54, 8.91, 6.84], [5.21, 2.61, 1.63], [1.11, 7.41, 6.24], [5.8, 8.46, 1.82], [3.16, 6.9, 9.56], [1.31, 2.82, 5.5], [6.19, 5.2, 6.14], [7.66, 6.57, 8.17], [0.69, 6.91, 3.4], [1.83, 9.28, 8.2], [9.77, 9.82, 2.98]]}}, "density": {"method": "The volume that VASP's r²SCAN+rVV10 gave after the learned potential's quench.", "known_error": "It was 4% from the measured density (root mean square) in 45 oxide glasses and dense films.", "g_per_cm3": 6.78}, "thermal_conductivity": {"method": "Calculated by the harmonic theory of Allen and Feldman, in r²SCAN+rVV10 without spin, by our plane-wave PAW DFT code. That relaxed the cell's atoms again at its volume, to 0.003 eV/Å, and found its force constants by perturbation theory, at 500 eV and Γ. They were interpolated to 4×4×4 wavevectors, with the long-ranged forces of the Born charges. A mode's diffusivity sums its couplings to the others by the heat flux, and we gave that sum's delta function a Gaussian's standard deviation of 1.2 meV, which is four spacings of the lower half of the modes. The modes have Bose–Einstein statistics, and the structure is frozen at every temperature. Anharmonicity, the long free paths of sound waves, any electrons' heat and a film's interfaces are left out.", "known_error": "It usually reads low, and it failed its check on films. For about 55 bulk oxide glasses at room temperature, it gave a median 0.8 of the measured value, and 0.65 to 1.1 for eight in ten. About a quarter of those were measured as diffusivities, which we multiplied by our own heat capacities. For 19 oxide and nitride films the median was 0.8 too, but that range was 0.5 to 1.6, and it predicted the changes between one laboratory's films no better than assuming none. In–Zn and In–Ga–Zn oxides read 0.45 to 0.75, and no oxide of Hf or Zr could be checked. Other temperatures are nearly unchecked, and the cold values can be much lower still, as Si₃N₄'s was at 100 K.", "at_300_k_w_per_m_k": 0.63, "along_x_y_and_z_at_300_k_w_per_m_k": [0.608, 0.628, 0.655], "by_temperature_w_per_m_k": {"100 K": 0.328, "150 K": 0.44, "200 K": 0.523, "250 K": 0.584, "300 K": 0.63, "400 K": 0.692, "500 K": 0.729, "600 K": 0.752}}, "dielectric_response": {"method": "Perturbation theory in r²SCAN+rVV10 by our DFT code, on a shifted 2×2×2 mesh, with the ions' part from the harmonic modes at Γ. One soft mode can dominate that part in a cell.", "known_error": "These weren't themselves checked against measurements. In 356 oxide cells both constants were a median 2% above those of a method in VASP, whose static constant erred by about 25% against measured oxides. That one was 1.6 to 1.8 times too high for five of nine films with much La or Zr, and only 0.4 to 0.6 of the four highest measured constants, those of Nb₂O₅, SrTa₂O₆, LaLuO₃ and a bismuth borate.", "electronic_dielectric_constant": 3.49, "static_dielectric_constant": 11.4, "mean_born_charges_e": {"Hf": 4.73, "O": -2.15, "Si": 3.46}}, "run_times": ["r²SCAN+rVV10 relaxation, perturbation theory with a field and Allen–Feldman sums in our DFT code (99 atoms): 788 s on 16 vCPUs (AMD EPYC)."]}